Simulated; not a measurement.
{"formula": "MgPd9Cu2", "space_group": "P4/mmm", "property": "relaxed structure and formation energy", "method": {"name": "r²SCAN", "program": "dft", "known_error": "On alloys and other crystals with few anions or none in our tests, it missed measured formation enthalpies by 0.05 eV per atom and volumes by 1.5% on average. Its competing phases and elements may have used any of our builds. Put on one zero, their energies agreed within 0.13 meV per atom in nine of ten, but about one magnetic run in fifty ended in another state."}, "notes": ["A learned potential took the relaxation's first steps, and DFT finished it. No distortion of lower symmetry was looked for, except any that an order of spins or orbitals brings, so the crystal may be unstable against one.", "The hull is built from a list of measured and predicted phases of these elements, in the same method. Most of those were relaxed by a learned potential and then loosely by DFT, which in a few left the potential's cell as it was.", "In our tests the cohesive energies of 22 transition metals missed by 0.4 eV per atom on average, and a compound carries its elements' errors in proportion.", "The states at the Fermi level are averaged over about 0.1 eV.", "A label such as Pd1 counts that element's sites, in the structure's order.", "The formation energy is relative to hcp Mg, fcc Pd (ferromagnetic in r²SCAN, unlike the real metal; the moments lower that metal by about 10 meV per Pd atom) and fcc Cu.", "Our list of phases has no other structure of this formula, so none was compared."], "structure": {"cell": {"a": 3.864, "c": 11.631}, "sites": [["Mg", "1a", 0, 0, 0], ["Pd", "1c", 0.5, 0.5, 0], ["Pd", "2e", 0, 0.5, 0.5], ["Pd", "2h", 0.5, 0.5, 0.3363], ["Pd", "4i", 0, 0.5, 0.1726], ["Cu", "2g", 0, 0, 0.3366]], "relaxed_in": "r²SCAN", "before_relaxation": {"source": "a calculated one from the Alexandria database", "space_group": "P4/mmm", "cell": {"a": 3.916, "c": 11.757}, "sites": [["Mg", "1a", 0, 0, 0], ["Pd", "1c", 0.5, 0.5, 0], ["Pd", "2e", 0, 0.5, 0.5], ["Pd", "2h", 0.5, 0.5, 0.336], ["Pd", "4i", 0, 0.5, 0.1722], ["Cu", "2g", 0, 0, 0.3363]]}}, "values": {"formation_energy_eV_per_atom": -0.196, "energy_above_hull_meV_per_atom": 21, "cohesive_energy_eV_per_atom": 4.06, "band_gap_eV": 0.0, "states_at_fermi_level_per_eV_per_atom": 1.0, "unenhanced_sommerfeld_coefficient_mJ_per_K2_per_mol_of_atoms": 2.35, "density_g_per_cm3": 10.61, "volume_Å3_per_atom": 14.47, "magnetic_order": "none", "dimensions_of_bonding": 3, "is_polar": false, "nearest_neighbours_Å": {"Pd–Cu": 2.71, "Pd–Pd": 2.71, "Mg–Pd": 2.73}, "neighbours": {"Mg": "12 Pd (4 at 2.73 and 8 at 2.79 Å) [cuboctahedron]", "Pd1": "4 Mg at 2.73 Å and 8 Pd at 2.79 Å [cuboctahedron]", "Pd2": "4 Cu at 2.71 Å and 8 Pd (4 at 2.71 and 4 at 2.73 Å) [cuboctahedron]", "Pd3": "8 Pd at 2.71 Å and 4 Cu at 2.73 Å [cuboctahedron]", "Pd4": "8 Pd (2 at 2.71, 4 at 2.73 and 2 at 2.79 Å), 2 Cu at 2.71 Å and 2 Mg at 2.79 Å [cuboctahedron]", "Cu": "12 Pd (8 at 2.71 and 4 at 2.73 Å) [cuboctahedron]"}, "shortest_distances_of_other_pairs_Å": {"Cu–Cu": 3.8, "Mg–Mg": 3.86, "Mg–Cu": 3.92}, "lowest_mixture_of_other_formulas": [{"formula": "MgPd7", "space_group": "Fm-3m", "share_of_atoms": 0.667, "formation_energy_eV_per_atom": -0.263, "structure_is_by_analogy": true}, {"formula": "PdCu", "space_group": "Pm-3m", "share_of_atoms": 0.333, "formation_energy_eV_per_atom": -0.124, "structure_is_from": "the Materials Project"}], "energy_above_that_mixture_meV_per_atom": 21}, "notes_on_the_results": {"notes": ["No lower state came from starting with parallel or opposed spins. The first, coarse run had moments, which died in the relaxation."]}, "run_times": {"relaxation_and_ground_state": ["The learned potential PET-MAD, first guess at the structure, which DFT may not use (12 atoms): 12 s on 4 vCPUs (Intel Xeon).", "r²SCAN single point, 20 runs (12 atoms): from 14 s (243 k-points, light settings) to 54 s (243 k-points, spin-polarised, light settings) on 4 vCPUs, summing to 9.8 min.", "r²SCAN relaxation, 3 runs (12 atoms): from 13 s (486 k-points, 5 steps) to 23 s (256 k-points, spin-polarised, 5 steps) on 16 vCPUs (AMD EPYC), summing to 55 s.", "r²SCAN single point with band energies (12 atoms, 256 k-points, bands at 126 k-points): 13 s on 16 vCPUs (AMD EPYC).", "Together these used 58 vCPU-minutes."]}}